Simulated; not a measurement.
{"formula": "CeBi2O4Br", "space_group": "P4/mmm", "property": "band gap", "method": {"name": "HSE06, without phonons or spin–orbit coupling", "program": "dft", "known_error": "In our tests HSE06 left no gap in two magnets that are measured to have one of about 1 eV or more."}, "notes": ["The calculation keeps the crystal's symmetry, so it could miss a gap that needs orbitals or charges to order, or atoms to pair.", "The remaining notes are on the crystal's structure and ground state.", "r²SCAN+U can choose the wrong magnetic order, or give one to a crystal that really has none."], "caution": "The crystal's structure or ground state is in some doubt; see the notes after the results.", "structure": {"cell": {"a": 3.972, "c": 9.228}, "sites": [["Ce", "1a", 0, 0, 0], ["Bi", "2h", 0.5, 0.5, 0.2745], ["O", "4i", 0, 0.5, 0.1586], ["Br", "1b", 0, 0, 0.5]], "relaxed_in": "r²SCAN+U (U = 1 eV on Ce)", "starting_structure": "a calculated one from the Alexandria database"}, "values": {"band_gap_eV": 0.0, "sizes_of_the_largest_moments_within_atomic_spheres_μB": {"Ce": 0.93}}, "ground_state": {"method": "r²SCAN+U", "program": "dft", "energy_above_hull_meV_per_atom": 0, "band_gap_eV": 0.0, "band_gap_with_spin_orbit_eV": 0.0, "magnetic_order": "antiferromagnetic", "kind_of_order_is_decided_in_this_method": false}, "notes_on_the_results": {"notes": ["The bands touch, cross or nearly do, so any gap is under 0.05 eV.", "The band edges aren't followed once the gap has closed, so how far the bands overlap or have crossed is unknown.", "The remaining notes are on the crystal's structure and ground state.", "The magnetic order is undecided, since the lowest states are too close to rank with confidence.", "An order of the f orbitals strains the crystal by up to 0.4%, which is averaged out in the structure that is given.", "The crystal comes out as a metal with its U, which suits insulators: a U favours moments, and an order of charges or orbitals that would open a gap can be missed."]}, "run_times": {"this_property": ["HSE06 single point with band energies (16 atoms, 72 k-points, bands at 10 k-points, spin-polarised): 55 min on 16 vCPUs (Intel Xeon).", "HSE06 single point with band energies (16 atoms, 72 k-points, bands at 10 k-points, spin-polarised): 8.6 min on 32 vCPUs (Intel Xeon).", "PBEsol+U single point, 3 runs (16 atoms, 8 k-points, spin-polarised): 26 to 78 s each on 4 vCPUs (Intel Xeon), summing to 2.4 min.", "PBEsol+U search for the lowest filling of the orbitals (16 atoms, 8 k-points, spin-polarised, light settings): 4.3 min on 4 vCPUs (Intel Xeon).", "Together these used 20 vCPU-hours."]}}